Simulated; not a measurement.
{"formula": "Tl3CeSm2S6", "space_group": "C2/m", "property": "band gap", "method": {"name": "HSE06, without phonons or spin–orbit coupling", "program": "our DFT code", "known_error": "We have no test on such magnets, and in our tests on 44 magnetic insulators of 3d metals HSE06 missed the measured gap by 0.7 eV on average."}, "notes": ["The least direct gap is taken within one spin.", "Spin–orbit coupling, which is left out, may narrow this gap.", "In our tests on 202 insulators with thallium, it took 0.15 eV off the gap in the median, and up to 1.0.", "Real 4f levels can lie within the gap, and absorb light below it.", "HSE06 with spin–orbit coupling isn't set up here for magnets.", "Coordinates of k are in the reciprocal axes of the conventional cell.", "The remaining notes are on the crystal's structure and ground state.", "Sm is calculated as trivalent, with its 4f electrons held in the core, so their moment and levels are left out. Its PAW file is pslibrary's, regenerated with an added f projector that was set by agreement with VASP.", "r²SCAN leaves the 4f electron of trivalent Ce at the Fermi level, which can make an insulator a metal. A partly filled 4f shell has several states in r²SCAN, and a calculation can end in one that is up to 0.1 eV per atom above the lowest. Sm's empty 4f level may really lie below the conduction band, and narrow the gap.", "r²SCAN+rVV10 can choose the wrong magnetic order, or give one to a crystal that really has none."], "caution": "The crystal's structure or ground state is in some doubt; see the notes after the results.", "structure": {"cell": {"a": 7.137, "b": 12.357, "c": 7.793, "beta": 107.76}, "sites": [["Tl", "2a", 0, 0, 0], ["Tl", "4g", 0, 0.3338, 0], ["Ce", "2d", 0, 0.5, 0.5], ["Sm", "4h", 0, 0.1666, 0.5], ["S", "4i", 0.2301, 0, 0.7044], ["S", "8j", 0.2376, 0.3309, 0.7056]], "relaxed_in": "r²SCAN+rVV10", "starting_structure": "a calculated one from the Alexandria database"}, "values": {"band_gap_eV": 2.31, "gap_type": "between opposite spins", "valence_top_at": "zone-boundary point k = (0, 0, 0.5)", "conduction_bottom_at": "zone-boundary point k = (0.5, 0.5, −0.5)", "least_direct_gap_eV": 2.7, "least_direct_gap_at": "zone-boundary point k = (0, 0, 0.5)"}, "ground_state": {"method": "r²SCAN+rVV10", "program": "our DFT code", "energy_above_hull_meV_per_atom": 0, "band_gap_eV": 0.9, "magnetic_order_without_the_4f_moments_of_Sm": "ferromagnetic", "kind_of_order_is_decided_in_this_method": false}, "notes_on_the_results": {"notes": ["The valence top is in the minority spin, and the conduction bottom in the other.", "The remaining notes are on the crystal's structure and ground state.", "The magnetic order is undecided, since the lowest states are too close to rank with confidence.", "A further run in VASP shows that spin–orbit coupling may open, close or invert a gap in the ground state."]}, "run_times": {"this_property": ["Our DFT code, HSE06 single point with band energies (12 atoms, 3×3×3 k-mesh, bands at 9 k-points, spin-polarised): 11 min on 16 vCPUs (Intel Xeon)."]}}